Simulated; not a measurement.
{"formula": "Sc8Ta", "space_group": "I4/mmm", "property": "orbital make-up of the electronic states", "method": {"name": "r²SCAN, with Löwdin's projections of the states", "program": "our DFT code", "known_error": "In our tests on 61 crystals, our DFT code and VASP agreed within 0.05 eV on a centre and 1 point on a share nine times in ten, but another choice of orbitals often changes a share by 10 to 60% of itself, and typically moves a centre by 0.1 eV, or by 0.3 for an early metal's d and 0.7 for a metal's p."}, "notes": ["Our DFT code projects the states on free atoms' orbitals, made orthogonal by Löwdin's method, and our own script averages over energy, so counts and shares are approximate.", "A shell's centre is the mean energy of the middle 80% of its filled states, over all its element's atoms, and its marks are the means around their 10% and 90% points. Its count includes its share of the bonds, so a formally empty shell has one too.", "Energies are from the Fermi level, and states are counted down to −17 eV. A shell may have gaps between its marks, so its centre is a mean and needn't be a level. Weight in a distant band can pull a mark far out, and the centre too.", "Densities of states are of both spins, and are converged to about 5%, except beside narrow peaks and in dips. Those at the Fermi level are averaged over about 0.1 eV, so beside a steep edge they take in its tail.", "The rest of the states lies in shells that aren't named, such as most elements' outer s, or in no orbital, as between the atoms. Most metals' empty p shells aren't projected on, so their neighbours' counts and shares take in part of that weight.", "The d shell of Sc is wide enough to take in part of the neighbours' states, so its weight in the filled states and at the Fermi level can be too high.", "These states are calculated without spin–orbit coupling, which would split Ta 5d."], "caution": "The crystal's structure or ground state is in some doubt; see the notes after the results.", "values": {"filled_shells": {"Sc 3d": {"electrons_per_atom": 1.9, "centre_eV": -0.98, "lower_mark_eV": -2.2, "upper_mark_eV": -0.2}, "Ta 5d": {"electrons_per_atom": 4.2, "centre_eV": -1.11, "lower_mark_eV": -2.1, "upper_mark_eV": -0.4}}, "states_at_the_fermi_level_per_eV_per_atom": 1.14, "mean_states_per_eV_per_atom_in_ranges_from_the_fermi_level": {"−1.5 to 0 eV": 1.22, "−0.3 to 0 eV": 1.11, "0 to 0.3 eV": 1.09, "0 to 1.5 eV": 1.5}, "shares_at_the_fermi_level_percent": {"Sc 3d": 76, "Ta 5d": 7, "the rest": 18}, "states_at_the_fermi_level_per_eV_per_atom_of_its_element": {"Sc 3d": 0.97, "Ta 5d": 0.67}}, "structure": {"cell": {"a": 9.679, "c": 4.588}, "sites": [["Sc", "8h", 0.3429, 0.3429, 0], ["Sc", "8i", 0.3232, 0, 0], ["Ta", "2a", 0, 0, 0]], "relaxed_in": "r²SCAN", "starting_structure": "a calculated one from the Alexandria database"}, "ground_state": {"method": "r²SCAN", "program": "our DFT code", "energy_above_hull_meV_per_atom": 121, "magnetic_order": "antiferromagnetic"}, "notes_on_the_results": {"notes": ["Within 1.5 eV of the Fermi level the density of states, per eV and atom and averaged over about 0.1 eV, is highest (1.83) at +0.45 eV. Within 1.5 eV of the Fermi level it is lowest (0.81) at −1.30 eV.", "The remaining notes are on the crystal's structure and ground state.", "DFT often gives a metal weak moments that the real one lacks, so this one's may not be real."]}, "run_times": {"this_property": ["Our DFT code, r²SCAN single point with density of states (18 atoms, 128 k-points, 686-point k-mesh for the density of states, spin-polarised): 2.9 min on 16 vCPUs (Intel Xeon)."]}}